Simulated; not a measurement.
{"formula": "Mg7Cu2Ga2", "space_group": "C2/m", "property": "optical response and colour of a metal", "method": {"name": "r²SCAN", "program": "dft", "known_error": "In our tests on 21 metals, its reflectance near 633 nm missed the measured one by 4 percentage points in the median, but by 19 to 28 in copper, TiN and AuAl₂, and in an earlier test by 38 in VN."}, "notes": ["The spectrum is that of independent particles, without local fields or spin–orbit coupling. The free electrons' damping isn't calculated, but taken as 0.1 eV. The transitions between bands are smeared by 0.1 eV, and their lifetimes, which would smooth peaks and dips, are left out.", "A reflectance is a flat surface's at normal incidence, and the colour is that of its mirror reflection in daylight. They and ε are means over polarisations. The film is free-standing and has that mean ε, and the sunlight is AM1.5G. The sphere is far smaller than the wavelength, and a value for a range is a mean over photon energy.", "The lowest plasmon is taken as the first energy at which ε₁ rises through zero with an ε₂ under 2, or under 5 if that zero is sharp. The strongest peak of energy loss can lie far higher. Over 8 eV ε₁ often grazes zero, so the plasmon can be many eV wide, and another zero could have counted. Its energy hasn't been tested against measurement."], "values": {"unscreened_plasma_energy_of_free_electrons_eV": 5.25, "least_unscreened_plasma_energy_over_polarisations_eV": 4.81, "polarisation_of_plasmon_and_onset": "in the direction in which the crystal conducts best", "lowest_plasmon_eV": 12.24, "interband_onset_eV": null, "reflectance_percent": {"450 nm": 80, "550 nm": 81, "633 nm": 81, "650 nm": 80}, "permittivity_at_633_nm": {"ε1": -27, "ε2": 22}, "interband_ε2": {"0.5 eV": 133, "0.75 eV": 92, "1 eV": 75, "1.25 eV": 56, "1.5 eV": 38, "2 eV": 21, "3 eV": 6.9, "5 eV": 2.1}, "plasmonic_quality_−ε1/ε2_at_633_nm": 1.2, "colour_CIELAB": {"L*": 92, "a*": 0, "b*": 1, "C*": 1}, "sunlight_absorbed_by_an_opaque_piece_percent": 20, "daylight_through_a_10_nm_film_percent": 18, "width_of_hyperbolic_range_eV": 0.0, "absorption_of_a_small_sphere_in_water_um2_per_um3": {"400 to 700 nm": 8.8, "700 to 1350 nm": 2.0}, "mean_interband_ε2_from_800_to_2500_nm": 75}, "structure": {"cell": {"a": 7.041, "b": 8.228, "c": 7.598, "beta": 111.41}, "sites": [["Mg", "2a", 0, 0, 0], ["Mg", "4i", 0.1682, 0, 0.4378], ["Mg", "8j", 0.2188, 0.3119, 0.183], ["Cu", "4h", 0, 0.3015, 0.5], ["Ga", "4i", 0.407, 0, 0.2177]], "relaxed_in": "r²SCAN", "starting_structure": "a calculated one from the Alexandria database"}, "ground_state": {"method": "r²SCAN", "program": "dft", "energy_above_hull_meV_per_atom": 79, "magnetic_order": "none"}, "notes_on_the_results": {"notes": ["The free electrons' plasma energy is 5.25 eV (6.0 nearly perpendicular to the ab plane, 4.8 along b and 4.8 at 6° from a). The plasmon is given for light polarised in the direction in which the crystal conducts best. With the transitions between bands, the lowest plasmon lies at 12.24 eV, where that polarisation's ε₁ rises through zero and ε₂, with the free electrons' part, is 0.29.", "For light polarised in the direction in which the crystal conducts best, the ε₂ of the transitions between bands is already over 1 at 0.3 eV, the lowest energy that is looked at, so no onset is given. A clear window, in which it stays under 1 just above the plasmon, is looked for only where the plasmon lies under 5 eV.", "At 633 nm, depending on the polarisation, the reflectance runs from 78 to 84%, a contrast of 7 points by the unrounded values.", "The absorption of a small sphere of it in water has no strong, clear peak between 0.5 and 5 eV, but rises to 176 μm² per μm³ by 5 eV. The sphere's plasmon needs ε₁ near −3.5 and a small ε₂."]}, "run_times": {"this_property": ["r²SCAN single point with independent-particle optics (11 atoms, 288 k-points, 129 bands, k·p interpolation between the k-points): 31 s on 16 vCPUs (AMD EPYC)."]}}